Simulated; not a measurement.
{"formula": "GdNiSn", "space_group": "Pnma", "property": "orbital make-up of the electronic states", "method": {"name": "r²SCAN, with Löwdin's projections of the states", "program": "our DFT code", "known_error": "In our tests on 61 crystals, our DFT code and VASP agreed within 0.05 eV on a centre and 1 point on a share nine times in ten, but another choice of orbitals often changes a share by 10 to 60% of itself, and typically moves a centre by 0.1 eV, or by 0.3 for an early metal's d and 0.7 for a metal's p."}, "notes": ["Our DFT code projects the states on free atoms' orbitals, made orthogonal by Löwdin's method, and our own script averages over energy, so counts and shares are approximate.", "A shell's centre is the mean energy of the middle 80% of its filled states, over all its element's atoms, and its marks are the means around their 10% and 90% points. Its count includes its share of the bonds, so a formally empty shell has one too.", "r²SCAN puts Gd's filled 4f states about 3 eV too high, and its empty ones too low.", "Energies are from the Fermi level, and states are counted down to −12 eV, or −17 for Gd 5d, Sn 5s and Sn 5p. A shell may have gaps between its marks, so its centre is a mean and needn't be a level. Weight in a distant band can pull a mark far out, and the centre too.", "Densities of states are of both spins, and are converged to about 5%, except beside narrow peaks and in dips. Those at the Fermi level are averaged over about 0.1 eV, so beside a steep edge they take in its tail.", "The rest of the states lies in shells that aren't named, such as most elements' outer s, or in no orbital, as between the atoms. Most metals' empty p shells aren't projected on, so their neighbours' counts and shares take in part of that weight.", "The d shell of Gd is wide enough to take in part of the neighbours' states, so its weight in the filled states and at the Fermi level can be too high.", "These states are calculated without spin–orbit coupling, which would split Gd 4f and Sn 5p.", "The remaining notes are on the crystal's structure and ground state.", "r²SCAN can choose the wrong magnetic order in a metal."], "caution": "The crystal's structure or ground state is in some doubt; see the notes after the results.", "structure": {"cell": {"a": 7.243, "b": 4.476, "c": 7.641}, "sites": [["Gd", "4c", -0.0157, 0.25, 0.1994], ["Ni", "4c", 0.1975, 0.25, 0.5856], ["Sn", "4c", 0.3137, 0.25, 0.9129]], "relaxed_in": "r²SCAN", "starting_structure": "a measured one from the Crystallography Open Database"}, "values": {"filled_shells": {"Gd 5d": {"electrons_per_atom": 2.2, "centre_eV": -2.31, "lower_mark_eV": -6.6, "upper_mark_eV": -0.4}, "Gd 4f": {"electrons_per_atom": 7.1, "centre_eV": -5.27, "lower_mark_eV": -5.3, "upper_mark_eV": -5.2}, "Ni 3d": {"electrons_per_atom": 8.9, "centre_eV": -1.65, "lower_mark_eV": -2.6, "upper_mark_eV": -0.8}, "Sn 5s": {"electrons_per_atom": 1.3, "centre_eV": -7.75, "lower_mark_eV": -8.9, "upper_mark_eV": -4.6}, "Sn 5p": {"electrons_per_atom": 3.1, "centre_eV": -2.57, "lower_mark_eV": -4.5, "upper_mark_eV": -0.5}}, "states_at_the_fermi_level_per_eV_per_atom": 0.63, "mean_states_per_eV_per_atom_in_ranges_from_the_fermi_level": {"−1.5 to 0 eV": 1.19, "−0.3 to 0 eV": 0.69, "0 to 0.3 eV": 0.47, "0 to 1.5 eV": 0.55}, "shares_at_the_fermi_level_percent": {"Gd 5d": 33, "Ni 3d": 32, "Sn 5p": 24, "Gd 4f": 2, "Sn 5s": 1, "the rest": 7}, "states_at_the_fermi_level_per_eV_per_atom_of_its_element": {"Gd 5d": 0.63, "Gd 4f": 0.039, "Ni 3d": 0.61, "Sn 5s": 0.028, "Sn 5p": 0.46}}, "ground_state": {"method": "r²SCAN", "program": "our DFT code", "energy_above_hull_meV_per_atom": 0, "magnetic_order": "antiferromagnetic"}, "notes_on_the_results": {"notes": ["Within 1.5 eV of the Fermi level the density of states, per eV and atom and averaged over about 0.1 eV, is highest (3.50) at the lower end of that range. Within 1.5 eV of the Fermi level it is lowest (0.35) at +0.40 eV.", "The remaining notes are on the crystal's structure and ground state.", "Learned potentials relaxed some other structures of this formula and put them higher, and DFT didn't calculate them, so one may still be lower."]}, "run_times": {"this_property": ["Our DFT code, r²SCAN single point with density of states (24 atoms, 128 k-points, 735-point k-mesh for the density of states, spin-polarised): 5.1 min on 16 vCPUs (AMD EPYC)."]}}